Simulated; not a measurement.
{"formula": "SrB2S4", "space_group": "P2_1/c", "property": "lattice thermal conductivity", "of": {"temperature_K": 300}, "method": {"name": "the phonons' Boltzmann equation with three-phonon, four-phonon and isotope scattering, and wave-like tunnelling between branches, on forces from r²SCAN", "program": "The DFT code, phono3py 4.13 and FourPhonon 1.3, with our own scripts for the force constants", "known_error": "In our test of r²SCAN near 300 K on 44 crystals that are bonded in three dimensions, it lay typically 13% above single crystals' measured values and 50% above polycrystals', and one in ten was off by a factor of 2."}, "notes": ["The conductivity is a mean over directions, for the perfect lattice as it is at 0 K, whether or not that survives to this temperature.", "The force constants were fitted to the forces in 70 randomly displaced supercells, with Born charges found by perturbation theory with r²SCAN.", "The strongest bonds set the cubic forces' share, which says little of a loosely held atom.", "The carriers' medians are weighted by the heat that each mode carries, and that of the free path needn't be the product of the other two. These medians follow whichever modes still carry the heat, so more scattering can raise them.", "The carriers' speed along a direction is only its part that way, and the figures that name no direction are of the mean.", "Branches are counted from the lowest at each wavevector.", "The phonons' mesh has 189 wavevectors, and a listed mode's share of the heat is that of all its equivalent wavevectors together. The modes nearest Γ also stand for the longer waves that the mesh misses, so their shares, and those of the lowest frequencies, depend on the mesh.", "Tunnelling between branches is in the conductivity, and is left out of the shares of the heat and of the medians.", "The grains' walls are taken to scatter every phonon. The values by axis within one grain have the bulk crystal's tunnelling.", "An element's sites are numbered in the order in which the structure lists them.", "Wavevectors q are in the reciprocal axes of the conventional cell.", "The remaining notes are on the crystal's structure and ground state.", "The gap in r²SCAN is typically 20 to 30% too narrow, by our tests."], "structure": {"cell": {"a": 6.512, "b": 14.204, "c": 6.12, "beta": 109.98}, "sites": [["Sr", "4e", 0.1889, 0.1032, 0.3043], ["B", "4e", 0.2709, 0.7278, 0.8202], ["B", "4e", 0.4657, 0.5839, 0.5689], ["S", "4e", 0.0857, 0.7389, 0.0062], ["S", "4e", 0.2673, 0.0075, 0.8563], ["S", "4e", 0.3708, 0.5998, 0.8301], ["S", "4e", 0.4724, 0.1957, 0.0609]], "relaxed_in": "r²SCAN", "starting_structure": "a measured one from the Crystallography Open Database"}, "values": {"conductivity_W_per_m_K": 2.1, "conductivity_by_axis_W_per_m_K": {"a": 1.8, "b": 2.1, "c": 2.9}, "principal_conductivities_W_per_m_K": [1.4, 2.1, 2.9], "isotopically_pure_conductivity_W_per_m_K": 2.2, "conductivity_in_100_nm_grains_W_per_m_K": 1.7, "conductivity_by_axis_within_one_100_nm_grain_W_per_m_K": {"a": 1.3, "b": 1.8, "c": 2.2}, "frequency_below_which_heat_is_carried_in_100_nm_grains_cm-1": {"50%": 63, "90%": 314}, "percent_of_heat_by_the_lowest_three_branches_in_100_nm_grains": 44, "lattice_thermal_diffusivity_mm2_per_s": 1.3, "isochoric_heat_capacity_MJ_per_m3_K": 1.68, "heat_carriers": {"median_free_path_nm": 20, "median_speed_km_per_s": 2.4, "median_lifetime_ps": 8.2, "percent_of_heat_capacity_that_carries_half_the_heat": 0.81}, "heat_carriers_along_the_best_direction": {"median_speed_km_per_s": 1.9, "median_lifetime_ps": 7.6, "percent_of_heat_capacity_that_carries_half_the_heat": 0.65}, "heat_carriers_along_the_worst_direction": {"median_speed_km_per_s": 1.8, "median_lifetime_ps": 14, "percent_of_heat_capacity_that_carries_half_the_heat": 0.24}, "frequency_below_which_heat_is_carried_cm-1": {"50%": 46, "90%": 300}, "percent_of_heat_by_frequency_cm-1": {"0 to 50": 52, "50 to 100": 20, "100 to 150": 5, "150 to 200": 4, "200 to 250": 4, "250 to 300": 4, "300 to 350": 7, "over 350": 3}, "percent_of_heat_by_branch": {"1": 19, "2": 21, "3": 16, "4": 5, "5": 4, "6": 2, "7 to 84": 34}, "modes_that_carry_the_most_heat": [{"branch": 3, "at": "q = (0, 0, 1/9)", "equivalent_wavevectors": 2, "frequency_cm-1": 35, "speed_km_per_s": 5.0, "lifetime_ps": 29, "percent_of_heat": 4.9}, {"branch": 2, "at": "q = (0, 0, 1/9)", "equivalent_wavevectors": 2, "frequency_cm-1": 20, "speed_km_per_s": 3.3, "lifetime_ps": 51, "percent_of_heat": 3.6}, {"branch": 3, "at": "q = (1/7, 0, 0)", "equivalent_wavevectors": 2, "frequency_cm-1": 39, "speed_km_per_s": 4.9, "lifetime_ps": 18, "percent_of_heat": 3.5}, {"branch": 3, "at": "q = (1/7, 0, −1/9)", "equivalent_wavevectors": 2, "frequency_cm-1": 45, "speed_km_per_s": 4.7, "lifetime_ps": 18, "percent_of_heat": 3.2}, {"branch": 1, "at": "q = (0, 0, 1/9)", "equivalent_wavevectors": 2, "frequency_cm-1": 17, "speed_km_per_s": 3.0, "lifetime_ps": 50, "percent_of_heat": 2.8}, {"branch": 2, "at": "q = (0, 1/3, 1/9)", "equivalent_wavevectors": 4, "frequency_cm-1": 35, "speed_km_per_s": 3.1, "lifetime_ps": 17, "percent_of_heat": 2.4}, {"branch": 2, "at": "q = (1/7, 1/3, −1/9)", "equivalent_wavevectors": 4, "frequency_cm-1": 37, "speed_km_per_s": 2.9, "lifetime_ps": 18, "percent_of_heat": 2.2}, {"branch": 2, "at": "q = (1/7, 1/3, 0)", "equivalent_wavevectors": 4, "frequency_cm-1": 34, "speed_km_per_s": 2.8, "lifetime_ps": 18, "percent_of_heat": 2.0}], "heat_capacity_weighted_anharmonic_linewidth_percent_of_frequency": 1.7, "cubic_forces_at_classical_thermal_displacements_percent_of_harmonic": 15, "four_phonon_percent_of_heat_carrying_phonons_scattering": 7, "tunnelling_percent_of_conductivity": 12}, "ground_state": {"method": "r²SCAN", "program": "dft", "energy_above_hull_meV_per_atom": 0, "magnetic_order": "none"}, "notes_on_the_results": {"notes": ["The direction of the lowest principal value lies 10° from the normal to b and c.", "The conductivity would be 7% higher without four-phonon scattering, and unchanged in the relaxation-time approximation.", "Our own correction for the longest sound waves, which phono3py's mesh samples poorly, gives 14% of the conductivity.", "Tunnelling isn't calculated again for the mean values without four-phonon scattering, with one isotope of each element and in grains, but is held at 0.27 W/(m K).", "By the fitted force constants, the lowest optical mode at Γ is 48 cm⁻¹, with 48% of its kinetic energy on S (17% on S4 and 16% on S1) and 46% on Sr; and the lowest mode of the waves that double the cell, at q = (0, 1/2, 0), is 28 cm⁻¹, with 52% of its kinetic energy on S (14% on S4 and 14% on S1) and 39% on Sr. Under 40 cm⁻¹ the fit can be off by tens of cm⁻¹, and can hide a weak instability.", "A separate calculation of its harmonic spectrum, by frozen waves, found no imaginary mode at its own wavevectors."]}, "run_times": {"this_property": ["Drawing of randomly displaced supercells: 2 s on 4 vCPUs (Intel Xeon).", "r²SCAN single point, 74 runs: from 8 s (84 atoms, 3 k-points) to 53 s (140 atoms, 8 k-points) on 16 vCPUs, summing to 31 min.", "r²SCAN DFPT permittivity and Born charges with their ground state (28 atoms, 20 k-points, 80-point k-mesh for the density and further k-points of its own for the field's response): 1.7 min on 16 vCPUs (AMD EPYC).", "phono3py and FourPhonon, phonon Boltzmann transport with three-phonon scattering and randomly sampled four-phonon processes, after a fit of force constants to given forces (28 atoms, 189 three-phonon q-points): 8.6 min on 16 vCPUs (AMD EPYC).", "Together these used 11 vCPU-hours."]}}